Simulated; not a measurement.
{"material": "La₃Sn₇ on AlN(10-10)", "family": "contacts to nitride semiconductors", "design": {"semiconductor": "AlN", "face": "(10-10)", "contact": "La3Sn7"}, "name": "La₃Sn₇ on AlN(10-10)", "semiconductor": "AlN", "semiconductor_face": "(10-10)", "contact": "La3Sn7", "contact_structure": "relaxed from COD 1563210", "contact_space_group": "Cmmm", "spin": "none, so any magnetic order is left out", "terminating_element": null, "segregated_element": null, "method": "Periodic cells of alternating semiconductor and contact, each with two interfaces and its own orientation of the contact, which takes the strain. The learned potential PET-MAD chose each cell's endings and arrangement. Our DFT code then relaxed all but the semiconductor's middle in r²SCAN (PAW, 480 eV). A barrier joins r²SCAN's Fermi level to the bulk's HSE06 band edges through the electrostatic potential in that middle, with spin–orbit coupling in the valence edge. It and the interface energy are means of the cell's two interfaces. The interface energy is against the bulk semiconductor and the strained contact, whose strain energy is the learned potential's, at the chemical potentials given, which are in the middle of any range that is left free, and against the pure element for any added atoms. That with no reservoir has each cell at the potentials that favour it least, of those that the two crystals allow. A relaxation has settled once its forces are under 0.12 eV/Å and the next step promises under 0.03 eV, or once they are under 0.35 eV/Å and two steps have gained under 0.03 eV.", "check_against_measurements": {"summary": "This method failed its comparison with measurements on such contacts. Against published electron barriers of 13 contacts on GaN and AlN, it was 1.16 eV off (root mean square), though studies of n-type and p-type layers differ by more than that among themselves. Within one study, the difference between two contacts was 1.00 eV off, which is worse than the 0.42 eV of predicting none. AlGaN₂, BN, most compounds and interface energies are unchecked. That comparison came before the search was made to favour stoichiometric faces, and a rerun of most of its cases was still worse than predicting none. The calculated gaps of GaN and AlN are 3.15 and 5.61 eV, against a measured 3.43 (Liu et al., MRS Proceedings) and 6.02 (Physical Review B 82, 075208, 2010). So these values are this method's, and aren't known to be a real contact's.", "properties": {}}, "notes": ["with one cell, the barrier is that of the arrangement found, and another search could give a different one", "every interface is clean and at 0 K; the search lets the outer 3 to 4 Å of each crystal mix, which for a reactive metal can take up most or all of the contact, as that may be only 11 Å thick", "the search is short and can miss the lowest arrangement, and the barriers have no image lowering or band bending", "the k-mesh is shifted to leave out the zone's centre, so states at a band's very edge aren't sampled; a negative barrier means that the Fermi level lies in the band, and its size is rough", "VASP supplied the band edges' small steps from the k-mesh to the true extrema, and the spin–orbit shift", "in choosing the cells, any more or less N than a stoichiometric face has was priced at whichever end of the semiconductor's range of chemical potentials favours it least"], "electron_barrier_eV": 2.61, "hole_barrier_eV": 3.0, "hse06_band_gap_eV": 5.61, "interface_energy_J_per_m2": 1.01, "interface_energy_with_no_reservoir_J_per_m2": 1.51, "values_are": "means over the cells", "cells_without_a_result": 0, "barrier_standard_error_eV": 0.27, "barrier_standard_error_is": "from the 0.27 eV by which such a contact's cells usually scatter", "chemical_potentials_against_the_elements_eV": {"Al": -1.63, "N": -1.63, "La": -1.26, "Sn": -0.54}, "cells": [{"contact_face": "(010)", "contact_strains_percent": [6.0, 1.7], "area_angstrom2": 46.3, "formula": "Al54La10N54Sn18", "electron_barrier_eV": 2.61, "hole_barrier_eV": 3.0, "interface_energy_J_per_m2": 1.01, "k_mesh": [6, 4, 1], "largest_force_eV_per_angstrom": 0.072, "relaxation_settled": true, "thickest_mixed_layer_angstrom": 0.0, "contact_atoms": 28, "contact_atoms_over_3.6_angstrom_from_the_semiconductors": 20, "structure_from_the_learned_potential": {"lattice_angstrom": [[0.0, 4.974, 0.0], [-9.318, 0.0, 0.0], [1.574, -2.479, 42.459]], "species": ["La", "La", "Sn", "Sn", "Sn", "Sn", "La", "La", "N", "Al", "Al", "Al", "N", "N", "N", "N", "Al", "N", "Al", "Al", "Al", "Al", "N", "N", "Al", "N", "N", "N", "N", "Al", "Al", "Al", "Al", "N", "Al", "N", "Al", "N", "Al", "N", "Al", "N", "Al", "N", "Al", "N", "Al", "N", "Al", "N", "Al", "N", "Al", "N", "Al", "N", "Al", "N", "Al", "N", "Al", "N", "Al", "N", "Al", "N", "Al", "N", "Al", "N", "Al", "N", "Al", "N", "Al", "N", "Al", "N", "Al", "N", "Al", "N", "Al", "N", "Al", "N", "Al", "N", "Al", "N", "Al", "N", "Al", "Al", "Al", "N", "N", "N", "N", "N", "Al", "N", "Al", "Al", "Al", "Al", "N", "Al", "N", "N", "N", "N", "Al", "Al", "Al", "N", "La", "La", "Sn", "Sn", "Sn", "Sn", "La", "La", "Sn", "Sn", "Sn", "Sn", "La", "La", "Sn", "Sn", "Sn", "Sn", "Sn", "Sn"], "cartesian_positions_angstrom": [[-6.244, 2.699, -16.647], [-1.592, 2.698, -16.57], [-8.614, 0.201, -16.018], [-3.879, 0.198, -16.003], [-6.246, 0.236, -14.144], [-1.586, 0.28, -13.774], [-8.424, 2.7, -13.356], [-4.074, 2.697, -13.329], [-6.207, 3.051, -11.257], [-6.214, 4.913, -11.239], [-0.042, 4.946, -11.167], [-3.068, 4.944, -11.166], [-9.283, 3.078, -11.176], [-3.147, 3.077, -11.172], [-4.664, 0.596, -10.37], [-7.764, 0.595, -10.371], [-1.555, 2.495, -10.342], [-1.555, 0.605, -10.29], [-7.722, 2.496, -10.283], [-4.7, 2.495, -10.271], [-7.765, 4.975, -8.514], [-4.661, 4.975, -8.512], [-1.554, 3.079, -8.535], [-7.755, 3.08, -8.513], [-1.554, 4.974, -8.488], [-4.669, 3.081, -8.506], [-6.214, 0.598, -7.639], [-9.311, 0.597, -7.63], [-3.114, 0.598, -7.63], [-0.004, 2.496, -7.621], [-3.102, 2.496, -7.618], [-6.214, 2.494, -7.599], [-6.212, 0.013, -5.818], [-6.212, 3.09, -5.828], [-3.108, 0.012, -5.817], [-3.106, 3.088, -5.837], [0.002, 0.012, -5.817], [-0.0, 3.088, -5.838], [-7.765, 2.501, -4.931], [-7.765, 0.602, -4.931], [-4.659, 2.501, -4.931], [-4.659, 0.602, -4.931], [-1.553, 2.501, -4.931], [-1.553, 0.602, -4.931], [-4.659, 0.014, -3.138], [-4.659, 3.089, -3.138], [-1.553, 0.014, -3.138], [-1.553, 3.089, -3.138], [-7.765, 0.014, -3.138], [-7.765, 3.089, -3.138], [-6.212, 2.501, -2.242], [-6.212, 0.602, -2.242], [-3.106, 2.501, -2.242], [-3.106, 0.602, -2.242], [0.0, 2.501, -2.242], [0.0, 0.602, -2.242], [-3.106, 0.014, -0.448], [-3.106, 3.089, -0.448], [0.0, 0.014, -0.448], [0.0, 3.089, -0.448], [-6.212, 0.014, -0.448], [-6.212, 3.089, -0.448], [-4.659, 2.501, 0.448], [-4.659, 0.602, 0.448], [-1.553, 2.501, 0.448], [-1.553, 0.602, 0.448], [-7.765, 2.501, 0.448], [-7.765, 0.602, 0.448], [-1.553, 0.014, 2.242], [-1.553, 3.089, 2.242], [-7.765, 0.014, 2.242], [-7.765, 3.089, 2.242], [-4.659, 0.014, 2.242], [-4.659, 3.089, 2.242], [-3.106, 2.501, 3.138], [-3.106, 0.602, 3.138], [0.0, 2.501, 3.138], [0.0, 0.602, 3.138], [-6.212, 2.501, 3.138], [-6.212, 0.602, 3.138], [0.0, 0.014, 4.931], [0.0, 3.089, 4.931], [-6.212, 0.014, 4.931], [-6.212, 3.089, 4.931], [-3.106, 0.014, 4.931], [-3.106, 3.089, 4.931], [-1.554, 2.5, 5.817], [-1.553, 0.602, 5.837], [-7.763, 2.5, 5.817], [-7.765, 0.602, 5.838], [-4.659, 2.501, 5.818], [-4.659, 0.604, 5.828], [-4.659, 4.983, 7.599], [-1.547, 4.985, 7.618], [-7.768, 4.985, 7.62], [-7.756, 3.086, 7.63], [-1.559, 3.086, 7.63], [-4.658, 3.086, 7.638], [-3.115, 0.596, 8.508], [-6.202, 0.596, 8.512], [-9.316, 2.489, 8.488], [0.0, 0.595, 8.535], [-6.209, 2.491, 8.513], [-3.106, 2.491, 8.512], [-3.145, 4.984, 10.274], [-6.168, 4.984, 10.281], [-9.315, 3.094, 10.29], [-9.317, 4.985, 10.341], [-6.207, 3.084, 10.367], [-3.106, 3.085, 10.369], [-1.591, 0.593, 11.173], [-7.728, 0.594, 11.175], [-1.512, 2.461, 11.165], [-7.801, 2.463, 11.167], [-4.658, 2.43, 11.235], [-4.654, 0.568, 11.256], [-2.499, 0.224, 13.339], [-6.857, 0.229, 13.353], [-0.017, 2.78, 13.774], [-4.677, 2.736, 14.142], [-2.306, 2.697, 16.003], [-7.043, 2.698, 16.016], [-0.018, 0.218, 16.569], [-4.674, 0.22, 16.646], [-0.014, 2.708, 18.829], [-4.677, 2.707, 18.826], [-2.333, 0.214, 18.892], [-7.012, 0.215, 18.892], [-4.672, 0.222, 21.227], [-0.013, 0.223, 21.227], [-2.34, 2.709, 21.229], [-7.004, 2.709, 21.231], [-2.332, 0.216, 23.56], [-7.011, 0.22, 23.562], [-4.677, 2.705, 23.63], [-0.016, 2.706, 23.625]]}, "structure_relaxed_in_r2scan": {"lattice_angstrom": [[0.0, 4.974, 0.0], [-9.318, 0.0, 0.0], [1.571, -2.447, 42.646]], "species": ["La", "La", "Sn", "Sn", "Sn", "Sn", "La", "La", "N", "Al", "Al", "Al", "N", "N", "N", "N", "Al", "N", "Al", "Al", "Al", "Al", "N", "N", "Al", "N", "N", "N", "N", "Al", "Al", "Al", "Al", "N", "Al", "N", "Al", "N", "Al", "N", "Al", "N", "Al", "N", "Al", "N", "Al", "N", "Al", "N", "Al", "N", "Al", "N", "Al", "N", "Al", "N", "Al", "N", "Al", "N", "Al", "N", "Al", "N", "Al", "N", "Al", "N", "Al", "N", "Al", "N", "Al", "N", "Al", "N", "Al", "N", "Al", "N", "Al", "N", "Al", "N", "Al", "N", "Al", "N", "Al", "N", "Al", "Al", "Al", "N", "N", "N", "N", "N", "Al", "N", "Al", "Al", "Al", "Al", "N", "Al", "N", "N", "N", "N", "Al", "Al", "Al", "N", "La", "La", "Sn", "Sn", "Sn", "Sn", "La", "La", "Sn", "Sn", "Sn", "Sn", "La", "La", "Sn", "Sn", "Sn", "Sn", "Sn", "Sn"], "cartesian_positions_angstrom": [[-6.244, 2.755, -16.657], [-1.594, 2.738, -16.563], [-8.569, 0.259, -16.144], [-3.926, 0.256, -16.105], [-6.25, 0.309, -14.124], [-1.591, 0.339, -13.783], [-8.49, 2.755, -13.404], [-4.017, 2.752, -13.374], [-6.205, 3.086, -11.225], [-6.212, 4.94, -11.242], [-0.039, 4.972, -11.178], [-3.067, 4.971, -11.177], [-9.28, 3.103, -11.17], [-3.147, 3.103, -11.162], [-4.66, 0.614, -10.352], [-7.763, 0.614, -10.354], [-1.554, 2.516, -10.358], [-1.552, 0.619, -10.276], [-7.72, 2.514, -10.298], [-4.699, 2.514, -10.285], [-7.763, 4.986, -8.532], [-4.66, 4.986, -8.53], [-1.552, 3.089, -8.524], [-7.758, 3.092, -8.502], [-1.552, 4.982, -8.498], [-4.665, 3.092, -8.494], [-6.212, 0.605, -7.632], [-9.31, 0.602, -7.623], [-3.112, 0.603, -7.622], [-0.003, 2.503, -7.629], [-3.101, 2.503, -7.626], [-6.213, 2.504, -7.609], [-6.212, 0.015, -5.832], [-6.212, 3.09, -5.819], [-3.108, 0.013, -5.829], [-3.105, 3.088, -5.827], [0.002, 0.013, -5.83], [-0.0, 3.088, -5.829], [-7.765, 2.501, -4.931], [-7.765, 0.602, -4.931], [-4.659, 2.501, -4.931], [-4.659, 0.602, -4.931], [-1.553, 2.501, -4.931], [-1.553, 0.602, -4.931], [-4.659, 0.014, -3.138], [-4.659, 3.089, -3.138], [-1.553, 0.014, -3.138], [-1.553, 3.089, -3.138], [-7.765, 0.014, -3.138], [-7.765, 3.089, -3.138], [-6.212, 2.501, -2.242], [-6.212, 0.602, -2.242], [-3.106, 2.501, -2.242], [-3.106, 0.602, -2.242], [0.0, 2.501, -2.242], [0.0, 0.602, -2.242], [-3.106, 0.014, -0.448], [-3.106, 3.089, -0.448], [0.0, 0.014, -0.448], [0.0, 3.089, -0.448], [-6.212, 0.014, -0.448], [-6.212, 3.089, -0.448], [-4.659, 2.501, 0.448], [-4.659, 0.602, 0.448], [-1.553, 2.501, 0.448], [-1.553, 0.602, 0.448], [-7.765, 2.501, 0.448], [-7.765, 0.602, 0.448], [-1.553, 0.014, 2.242], [-1.553, 3.089, 2.242], [-7.765, 0.014, 2.242], [-7.765, 3.089, 2.242], [-4.659, 0.014, 2.242], [-4.659, 3.089, 2.242], [-3.106, 2.501, 3.138], [-3.106, 0.602, 3.138], [0.0, 2.501, 3.138], [0.0, 0.602, 3.138], [-6.212, 2.501, 3.138], [-6.212, 0.602, 3.138], [0.0, 0.014, 4.931], [0.0, 3.089, 4.931], [-6.212, 0.014, 4.931], [-6.212, 3.089, 4.931], [-3.106, 0.014, 4.931], [-3.106, 3.089, 4.931], [-1.555, 2.5, 5.828], [-1.552, 0.602, 5.826], [-7.762, 2.5, 5.828], [-7.765, 0.602, 5.827], [-4.659, 2.502, 5.831], [-4.659, 0.604, 5.818], [-4.659, 4.991, 7.607], [-1.548, 4.99, 7.626], [-7.768, 4.991, 7.627], [-7.757, 3.09, 7.621], [-1.56, 3.09, 7.621], [-4.659, 3.093, 7.631], [-3.112, 0.606, 8.494], [-6.205, 0.606, 8.498], [-9.317, 2.496, 8.495], [0.0, 0.603, 8.522], [-6.21, 2.5, 8.529], [-3.107, 2.5, 8.528], [-3.147, 5.002, 10.285], [-6.168, 5.003, 10.292], [-9.317, 3.108, 10.272], [-9.318, 5.005, 10.355], [-6.21, 3.102, 10.35], [-3.107, 3.103, 10.348], [-1.594, 0.62, 11.16], [-7.725, 0.62, 11.164], [-1.513, 2.488, 11.173], [-7.804, 2.489, 11.173], [-4.658, 2.457, 11.239], [-4.655, 0.602, 11.222], [-2.445, 0.273, 13.376], [-6.916, 0.274, 13.392], [-0.019, 2.832, 13.775], [-4.678, 2.804, 14.116], [-2.355, 2.761, 16.106], [-6.998, 2.763, 16.125], [-0.02, 0.272, 16.55], [-4.676, 0.289, 16.644], [-0.018, 2.765, 18.845], [-4.68, 2.771, 18.862], [-2.326, -0.098, 18.966], [-7.028, -0.092, 18.966], [-4.678, 0.403, 21.315], [-0.016, 0.426, 21.315], [-2.343, 2.815, 21.313], [-7.011, 2.816, 21.317], [-2.326, -0.092, 23.664], [-7.028, -0.083, 23.664], [-4.68, 2.781, 23.767], [-0.017, 2.774, 23.786]]}}], "notes_on_the_results": {"notes": ["the search could add or remove atoms at the chemical potentials given, as if from a reservoir, and the interface energy includes what that gained; had the two crystals been their only source, with pure elements left over, the same cells would give 1.51 J/m², or less if those elements reacted in turn"]}, "run_times": ["structure search with the learned potential PET-MAD, 2 runs (136 to 198 atoms): 646 to 799 s each on 16 vCPUs (AMD EPYC).", "r²SCAN relaxation in our DFT code (136 atoms): 341 s on 16 vCPUs (Intel Xeon).", "r²SCAN single point in our DFT code (136 atoms): 528 s on 16 vCPUs (Intel Xeon)."]}